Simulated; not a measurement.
{"formula": "K3Sn5Cl3F10", "space_group": "Cmcm", "property": "orbital make-up of the electronic states", "method": {"name": "r²SCAN+rVV10, with Löwdin's projections of the states", "program": "our DFT code", "known_error": "In our tests on 61 crystals, our DFT code and VASP agreed within 0.05 eV on a centre and 1 point on a share nine times in ten, but another choice of orbitals often changes a share by 10 to 60% of itself, and typically moves a centre by 0.1 eV, or by 0.3 for an early metal's d and 0.7 for a metal's p."}, "notes": ["Our DFT code projects the states on free atoms' orbitals, made orthogonal by Löwdin's method, and our own script averages over energy, so counts and shares are approximate.", "A shell's centre is the mean energy of the middle 80% of its filled states, over all its element's atoms, and its marks are the means around their 10% and 90% points. Its count includes its share of the bonds, so a formally empty shell has one too.", "What a shell has below the lowest energy that is counted, as in the 2s bands of N, O and F, is left out, so its count can be short.", "Energies are from the valence-band top, and states are counted down to −12 eV, or −17 for K 3p and Sn 5s. A shell may have gaps between its marks, so its centre is a mean and needn't be a level. Weight in a distant band can pull a mark far out, and the centre too.", "The shares of the highest filled and the lowest empty state are means over any states that are degenerate with them. Those within 0.3 eV can differ, since a flatter band nearby can outweigh that state.", "The rest of the states lies in shells that aren't named, such as most elements' outer s, or in no orbital, as between the atoms. Most metals' empty p shells aren't projected on, so their neighbours' counts and shares take in part of that weight.", "These states are calculated without spin–orbit coupling, which would split Sn 5p.", "The remaining notes are on the crystal's structure and ground state.", "The gap of a halide in r²SCAN+rVV10 is typically 25 to 35% too narrow, by our tests."], "structure": {"cell": {"a": 4.264, "b": 18.889, "c": 20.405}, "sites": [["K", "4a", 0, 0, 0], ["K", "8f", 0, 0.4419, 0.1634], ["Sn", "4c", 0, 0.7962, 0.25], ["Sn", "8f", 0, 0.1315, 0.1495], ["Sn", "8f", 0, 0.3271, 0.4997], ["Cl", "4c", 0, 0.5785, 0.25], ["Cl", "8f", 0, 0.1793, 0.6137], ["F", "4c", 0, 0.3292, 0.25], ["F", "4c", 0, 0.9056, 0.25], ["F", "8f", 0, 0.0268, 0.129], ["F", "8f", 0, 0.1408, 0.0373], ["F", "8f", 0, 0.3754, 0.6007], ["F", "8f", 0, 0.428, 0.0333]], "relaxed_in": "r²SCAN+rVV10", "starting_structure": "a measured one from the Crystallography Open Database"}, "values": {"filled_shells": {"K 3p": {"electrons_per_atom": 6.0, "centre_eV": -11.79, "lower_mark_eV": -11.9, "upper_mark_eV": -11.6}, "Sn 5s": {"electrons_per_atom": 1.7, "centre_eV": -3.81, "lower_mark_eV": -7.7, "upper_mark_eV": -0.4}, "Sn 5p": {"electrons_per_atom": 1.0, "centre_eV": -3.56, "lower_mark_eV": -5.9, "upper_mark_eV": -0.7}, "Cl 3p": {"electrons_per_atom": 5.5, "centre_eV": -2.12, "lower_mark_eV": -3.6, "upper_mark_eV": -0.8}, "F 2p": {"electrons_per_atom": 5.6, "centre_eV": -4.33, "lower_mark_eV": -6.5, "upper_mark_eV": -2.9}}, "shares_within_0.3_eV_of_the_valence_band_top_percent": {"Sn 5s": 41, "Cl 3p": 29, "F 2p": 15, "Sn 5p": 13, "the rest": 2}, "shares_within_0.3_eV_of_the_conduction_band_bottom_percent": {"Sn 5p": 74, "F 2p": 7, "Cl 3p": 4, "Sn 5s": 1, "the rest": 13}, "shares_of_the_highest_filled_state_percent": {"Sn 5s": 50, "Cl 3p": 27, "F 2p": 15, "Sn 5p": 7, "the rest": 1}, "shares_of_the_lowest_empty_state_percent": {"Sn 5p": 73, "F 2p": 9, "Cl 3p": 2, "the rest": 16}}, "ground_state": {"method": "r²SCAN+rVV10", "program": "our DFT code", "energy_above_hull_meV_per_atom": 0, "magnetic_order": "none"}, "notes_on_the_results": {"notes": ["The highest energy at which K 3p holds most of the states is −11.63 eV, and the next band begins 3.70 eV above that."]}, "run_times": {"this_property": ["Our DFT code, r²SCAN+rVV10 single point with density of states (42 atoms, 108 k-points, 507-point k-mesh for the density of states): 3.6 min on 16 vCPUs (AMD EPYC)."]}}